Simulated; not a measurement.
{"formula": "Sr5O(PO4)3", "space_group": "P6_3/m", "property": "dielectric response", "method": {"name": "r²SCAN finite displacements for the vibrations and the Born charges, by forces and Berry phases, and HSE06 perturbation theory for the electronic permittivity, at 0 K, in its magnetic order", "program": "dft", "known_error": "In our tests of this method on magnetic insulators in which HSE06 gave a value, most of them with a U, the electronic permittivity was typically 5% from the measured one (12 crystals, whose mean errors reached 10%), and the static one typically 7% (15, many measured at room temperature, whose mean errors reached 21%)."}, "notes": ["Perturbation theory here doesn't take r²SCAN with spin, so the electronic permittivity is HSE06's, on the same structure.", "The indices and the reflectance, at normal incidence, hold well below the gap and above the vibrations, and the polarisability is by Clausius and Mossotti's relation. A single permittivity is a mean over directions, and the single index and the reflectance follow from the mean electronic permittivity. The principal indices are listed lowest first, and the birefringence is their spread.", "Tensors have x along a and y in the plane of a and b, and a Born tensor is that of the atom at its site's listed position, with a row for each direction of the field. An element's sites are numbered in the structure's order.", "The listed frequencies are harmonic, at Γ and transverse, with each degenerate set given once. Stability away from Γ wasn't calculated.", "The remaining notes are on the crystal's structure and ground state.", "Where the moments lie on non-metals, the gap in r²SCAN can be far narrower than a hybrid functional's.", "r²SCAN can choose the wrong magnetic order, or give one to a crystal that really has none."], "values": {"static_permittivity": 9.14, "electronic_permittivity": 2.66, "ionic_permittivity": 6.48, "refractive_index": 1.63, "principal_refractive_indices": [1.619, 1.637, 1.637], "birefringence": 0.018, "reflectance_below_the_gap": 0.058, "electronic_polarisability_Å3_per_formula_unit": 25.7, "static_permittivity_tensor": [[9.51, 0, 0], [0, 9.51, 0], [0, 0, 8.39]], "electronic_permittivity_tensor": [[2.68, 0, 0], [0, 2.68, 0], [0, 0, 2.62]], "born_charges_e": [{"site": "Sr1", "mean": 2.49, "tensor": [[2.44, -0.08, 0], [0.08, 2.44, 0], [0, 0, 2.58]]}, {"site": "Sr2", "mean": 2.47, "tensor": [[2.58, 0.03, 0], [0.01, 2.38, 0], [0, 0, 2.47]]}, {"site": "P", "mean": 3.28, "tensor": [[3.42, -0.11, 0], [-0.25, 3.27, 0], [0, 0, 3.15]]}, {"site": "O1", "mean": -1.1, "tensor": [[-1.32, 0.04, 0], [-0.04, -1.32, 0], [0, 0, -0.68]]}, {"site": "O2", "mean": -1.81, "tensor": [[-2.53, -0.41, 0], [-0.41, -1.49, 0], [0, 0, -1.4]]}, {"site": "O3", "mean": -1.77, "tensor": [[-2.24, 0.37, 0], [0.38, -1.75, 0], [0, 0, -1.33]]}, {"site": "O4", "mean": -1.73, "tensor": [[-1.59, 0.1, 0.32], [0.14, -1.42, -0.27], [0.33, -0.26, -2.19]]}], "infrared_active_frequencies_cm-1": [74, 77, 124, 145, 152, 161, 189, 211, 240, 242, 342, 446, 451, 551, 558, 582, 940, 1012, 1015, 1063], "permittivity_that_each_adds": [0.61, 0.86, 0.13, 0.8, 0.06, 1.99, 0.04, 0.81, 0.09, 0.29, 0.17, 0.0, 0.0, 0.08, 0.05, 0.08, 0.01, 0.24, 0.14, 0.03], "other_optical_frequencies_cm-1": [39, 52, 67, 89, 93, 98, 107, 113, 119, 125, 126, 137, 141, 143, 147, 151, 166, 167, 168, 181, 187, 190, 196, 197, 199, 202, 215, 220, 232, 233, 234, 234, 238, 241, 340, 410, 413, 416, 433, 436, 459, 551, 562, 563, 569, 571, 585, 587, 590, 594, 941, 941, 942, 1015, 1022, 1027, 1029, 1029, 1030, 1046, 1050, 1096], "highest_polar_longitudinal_frequency_cm-1": 1104}, "structure": {"cell": {"a": 9.789, "c": 7.291}, "sites": [["Sr", "4f", "1/3", "2/3", 0.0002], ["Sr", "6h", 0.0143, 0.2606, 0.25], ["P", "6h", 0.401, 0.3669, 0.25], ["O", "2a", 0, 0, 0.25], ["O", "6h", 0.1463, 0.6658, 0.25], ["O", "6h", 0.5388, 0.1221, 0.25], ["O", "12i", 0.0862, 0.3468, 0.5784]], "relaxed_in": "r²SCAN", "starting_structure": "a calculated one from the Alexandria database"}, "ground_state": {"method": "r²SCAN", "program": "dft", "energy_above_hull_meV_per_atom": 23, "magnetic_order": "antiferromagnetic"}, "notes_on_the_results": {"notes": ["Of the 6.48 that the ions add to the mean permittivity, 1.99 comes from the vibration at 161 cm⁻¹ (kinetic energy 58% Sr and 33% O), 0.86 from that at 77 cm⁻¹ (63% Sr and 32% O) and 0.81 from that at 211 cm⁻¹ (45% O, 38% Sr and 16% P). The lowest vibration that adds 0.1 or more is at 74 cm⁻¹ (93% O), and adds 0.61. The polar vibrations' mean frequency, weighted by what each adds and taken over inverse squares, is 126 cm⁻¹.", "The lowest optical vibration's kinetic energy is 79% O and 21% Sr, and the highest one's 56% O and 44% P.", "The structure's symmetry forbids piezoelectricity.", "For comparison, the crystal was relaxed again and calculated wholly in PBEsol. Its volume there is 1.5% smaller. Its gap on the k-mesh is then 0.52 eV. That gives a mean electronic permittivity of 3.53 and a static one of 10.7, with the lowest vibration at 38 cm⁻¹. That relaxation, and any run in PBEsol with phonons or Berry phases, count in this record's times, but not in its values."]}, "run_times": {"this_property": ["r²SCAN finite-difference Γ-point phonons with their ground state (42 atoms, 36 k-points, spin-polarised): 31 min on 16 vCPUs (Intel Xeon).", "r²SCAN single point with Berry-phase polarisation, 28 runs (42 atoms, 36 k-points, spin-polarised): 13 s to 2.1 min each on 16 vCPUs, summing to 31 min.", "HSE06 single point (42 atoms, 12 k-points, spin-polarised): 2.5 min on 16 vCPUs (Intel Xeon).", "HSE06 DFPT permittivity and Born charges with their ground state (42 atoms, 12 k-points, further k-points of its own for the field's response, spin-polarised): 11 min on 32 vCPUs (Intel Xeon).", "PBEsol single point, 2 runs (42 atoms, spin-polarised): 18 s (36 k-points) and 29 s (80 k-points) on 16 vCPUs (AMD EPYC).", "PBEsol relaxation (42 atoms, 36 k-points, spin-polarised, 6 steps): 33 s on 16 vCPUs (AMD EPYC).", "PBEsol single point with band energies, 2 runs (42 atoms, 80 k-points, spin-polarised): 24 s (bands at 3 k-points) and 59 s (bands at 41 k-points) on 16 vCPUs (AMD EPYC).", "PBEsol DFPT Γ-point phonons, permittivity and Born charges with their ground state (42 atoms, 80 k-points, further k-points of its own for the field's response, spin-polarised): 30 min on 16 vCPUs (Intel Xeon).", "Together these used 32 vCPU-hours."]}}